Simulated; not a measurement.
{"material": "ZrO2 with Ce on 6.25% of the cation sites, as a (001) film at 0% biaxial strain", "series": ["Fluorite oxides with 2 Ce on cation sites, in a cell of 32 formula units, as a (001) film at 0% strain: the host changes", "ZrO2 with 2 X on cation sites, in a cell of 32 formula units, as a (001) film at 0% strain: the element X changes", "ZrO2 with n Ce on cation sites, in a cell of 32 formula units, as a (001) film at 0% strain: the number n changes", "ZrO2 with 2 Ce on cation sites, in a cell of 32 formula units, as a (001) film: the strain changes"], "method": "Plane-wave PAW DFT in our DFT code, with static nuclei, in a neutral periodic cell of 32 formula units, Zr30Ce2O64. Structures were searched with the learned potential PET-MAD, which also proposed the steps, and relaxed on r²SCAN+rVV10's forces at the k-point (¼, ¼, ¼). Values in r²SCAN, PBEsol and LDA are each relaxed again in that functional, on its own lattice, and HSE06's are single points on the r²SCAN+rVV10 structures. Energies, gaps and charges are taken on four k-points that include Γ, after a search for lower electronic states, which also tries spin in the main method, and in the others if the gap is narrow. A gap is between the last filled and the first empty level there, a defect's included. The smooth cutoff is centred at 570 eV, or 510 eV in HSE06. The film is a bulk cell with no surfaces, whose plane is held at this strain from the same composition's stress-free polar phase (positive is tensile). It can stretch and shear out of that plane. The polar phase's long axis is a, its polar and spacer layers alternate along b, and its polar axis is c. Space groups are those of the pure oxides. Each phase was tested for a plateau by relaxing its atoms further, towards 0.001 eV/Å, and then its cell if they moved, and any fall of over 0.5 meV per formula unit was kept. The cations are in one fixed quasi-random arrangement. Coordinations are Hoppe's effective ones, with their weighted bond lengths. The search for the tetragonal phase leans against forms in which Hf and Zr lose their eighth bond, and of two searches for a sevenfold phase, one that keeps it whole is preferred to one that half collapses. Each rival phase is clamped to the same plane, in the lowest of the orientations that fit it best. The polar phase has the film's named orientation, and is listed again in its own lowest one, which is the fair match for its rivals. Lattices are in the first one's axes. The orientations that are tried follow the pure phase's shape and symmetry, so with dopants or vacancies an untried one can lie lower. The other methods keep the main one's orientations, which needn't be their lowest, as the functionals differ in how far they favour a denser one. A phase that wasn't found may last in an orientation that fits less well. Two cells' levels are lined up by the mean electrostatic potential at their O atoms. There is no vibrational, surface or interface energy.", "known_errors": ["The checks against measurements give mean differences, for r²SCAN+rVV10 unless another method is named. Our marks were set beforehand. A value's is in brackets, and changes between compositions or stresses have to be within 50% of their size, with 80% going the right way.", "The polar phase's lattice constants, against measured ones of HfO2 with Ce, Y or Zr and of ZrO2: 0.6% off on 16 values (mark 1%). This met our marks.", "The HSE06 gap, against a film of Hf0.5Zr0.5O2: 6% too high on 1 value (mark 10%). This met our marks.", "The tetragonal phase's energy over the monoclinic's at 0 K, against the heats of that change in hot HfO2 and ZrO2: 28% too high on 2 values (mark 30%); the change is 98% off. This missed our marks.", "Whether the dopants with which one lab found a high remanent polarisation (Y, La, Sr, Ba, Nd, Sm and Er) favour polar over monoclinic HfO2, at 6.25%, more than those with a low one (Al, Ga, In, Mg, Co and Ni): 42 of 42 pairs go the right way. This met our marks. The order within either group wasn't tested.", "Which way HfO2's phases move with more Y, Sr, Ba, Mg or Ce, against experiment: 5 of 6 go the right way. This met our marks. The wrong one is Mg's.", "Other dopants weren't checked, nor the effects of vacancies or strain.", "VASP's r²SCAN+rVV10 differs by 6% on 23 energies (of 36 meV per formula unit on average).", "In undoped crystals, on 33 energies (of 47 meV per formula unit on average), the differences from the RPA are 6% for r²SCAN+rVV10, 33% for r²SCAN, 13% for PBEsol, 35% for LDA and 50% for HSE06.", "A doped cell's stress-free phases are searched twice, the second time harder. So a lower form may remain.", "Another quasi-random arrangement of the dopants changed 84 energies between phases by 24% on average, and 28 meV per formula unit at most."], "energy_over_the_polar_phase_meV_per_formula_unit": {"monoclinic (P2₁/c)": {"r²SCAN+rVV10": -16.3, "r²SCAN": -29.8, "PBEsol": -33.8, "LDA": -20.8, "HSE06": -40.9, "methods_agree_on_the_sign": "yes"}, "antipolar orthorhombic (Pbca)": {"r²SCAN+rVV10": -8.8, "r²SCAN": -4.5, "PBEsol": -6.4, "LDA": -8.6, "HSE06": -2.1, "methods_agree_on_the_sign": "yes"}, "tetragonal (P4₂/nmc)": {"r²SCAN+rVV10": 22.3, "r²SCAN": 25.3, "PBEsol": 21.6, "LDA": 9.4, "HSE06": 27.8, "methods_agree_on_the_sign": "yes"}, "best-oriented polar": {"r²SCAN+rVV10": 0.0, "r²SCAN": 0.0, "PBEsol": 0.0, "LDA": 0.0, "HSE06": 0.0, "methods_agree_on_the_sign": "too close to tell"}}, "lowest_of_these": {"r²SCAN+rVV10": "monoclinic", "r²SCAN": "monoclinic", "PBEsol": "monoclinic", "LDA": "monoclinic", "HSE06": "monoclinic"}, "changes": {"from": "ZrO2 with Ce on 6.25% of the cation sites, stress-free", "the monoclinic (P2₁/c) phase's energy over that of the polar phase in the film's named orientation, in meV per formula unit": {"r²SCAN+rVV10": 4.0, "r²SCAN": 7.0, "PBEsol": 5.6, "LDA": 4.3, "HSE06": 8.6, "methods_agree_on_the_sign": "yes"}, "the antipolar orthorhombic (Pbca) phase's energy over that of the polar phase in the film's named orientation, in meV per formula unit": {"r²SCAN+rVV10": 0.9, "r²SCAN": 1.3, "PBEsol": 0.8, "LDA": 0.5, "HSE06": 1.2, "methods_agree_on_the_sign": "too close to tell"}, "the tetragonal (P4₂/nmc) phase's energy over that of the polar phase in the film's named orientation, in meV per formula unit": {"r²SCAN+rVV10": 5.9, "r²SCAN": 4.2, "PBEsol": 7.4, "LDA": 13.3, "HSE06": 5.3, "methods_agree_on_the_sign": "yes"}, "the polar phase's gap, in eV": {"r²SCAN+rVV10": -0.01, "r²SCAN": 0.0, "PBEsol": -0.01, "LDA": 0.0, "HSE06": -0.01, "methods_agree_on_the_sign": "too close to tell"}, "the polar phase's last filled and first empty levels, in eV": {"HSE06": [0.0, -0.01]}}, "phases": {"polar orthorhombic (Pca2₁)": {"search": "PET-MAD relaxed 17 starts, of which 17 kept this phase, and r²SCAN+rVV10 refined 1.", "r²SCAN+rVV10": {"a_b_c_A": [5.289, 5.088, 5.111], "angles_deg": [89.7, 90.0, 90.0], "volume_per_cation_site_A3": 34.38, "by_element": {"Ce": {"coordination": 6.7, "bond_A": 2.266, "bader_charge_e": 2.41}, "Zr": {"coordination": 6.7, "bond_A": 2.149, "bader_charge_e": 2.69}, "O": {"coordination": 3.4, "bond_A": 2.153, "bader_charge_e": -1.34}}, "mean_anion_shifts_from_fluorite_A": {"tetragonal_along_a": 0.353, "polar_along_c": 0.278, "antipolar_along_c": 0.274}, "mean_stress_in_the_plane_GPa": 0.0, "rms_shift_from_the_pure_phase_A": 0.07}, "r²SCAN": {"a_b_c_A": [5.305, 5.098, 5.125], "angles_deg": [89.7, 90.0, 90.0]}, "PBEsol": {"a_b_c_A": [5.274, 5.077, 5.098], "angles_deg": [89.7, 90.0, 90.0]}, "LDA": {"a_b_c_A": [5.229, 5.043, 5.059], "angles_deg": [89.7, 90.0, 90.0]}, "gap_eV": {"r²SCAN+rVV10": 2.37, "r²SCAN": 2.33, "PBEsol": 2.09, "LDA": 2.15, "HSE06": 3.98}}, "monoclinic (P2₁/c)": {"search": "PET-MAD relaxed 20 starts, of which 20 kept this phase, and r²SCAN+rVV10 refined 2.", "r²SCAN+rVV10": {"a_b_c_A": [5.289, 5.088, 5.297], "angles_deg": [98.4, 90.0, 90.0], "volume_per_cation_site_A3": 35.25, "by_element": {"Ce": {"coordination": 6.7, "bond_A": 2.251, "bader_charge_e": 2.41}, "Zr": {"coordination": 6.7, "bond_A": 2.144, "bader_charge_e": 2.68}, "O": {"coordination": 3.4, "bond_A": 2.149, "bader_charge_e": -1.33}}, "mean_stress_in_the_plane_GPa": -0.9}, "r²SCAN": {"a_b_c_A": [5.305, 5.098, 5.334], "angles_deg": [98.6, 90.0, 90.0]}, "PBEsol": {"a_b_c_A": [5.274, 5.077, 5.308], "angles_deg": [98.8, 90.0, 90.0]}, "LDA": {"a_b_c_A": [5.229, 5.043, 5.256], "angles_deg": [98.8, 90.0, 90.0]}, "gap_eV": {"r²SCAN+rVV10": 2.57, "r²SCAN": 2.51, "PBEsol": 2.28, "LDA": 2.35, "HSE06": 4.17}, "last_filled_and_first_empty_levels'_shifts_from_the_polar_phase_eV": {"HSE06": [-0.09, 0.11]}}, "antipolar orthorhombic (Pbca)": {"search": "PET-MAD relaxed 18 starts, of which 18 kept this phase, and r²SCAN+rVV10 refined 2.", "r²SCAN+rVV10": {"a_b_c_A": [5.289, 5.088, 5.064], "volume_per_cation_site_A3": 34.07, "by_element": {"Ce": {"coordination": 6.8, "bond_A": 2.264, "bader_charge_e": 2.41}, "Zr": {"coordination": 6.8, "bond_A": 2.152, "bader_charge_e": 2.69}, "O": {"coordination": 3.4, "bond_A": 2.155, "bader_charge_e": -1.34}}, "mean_stress_in_the_plane_GPa": -0.4}, "r²SCAN": {"a_b_c_A": [5.305, 5.098, 5.076]}, "PBEsol": {"a_b_c_A": [5.274, 5.077, 5.054]}, "LDA": {"a_b_c_A": [5.229, 5.043, 5.02]}, "gap_eV": {"r²SCAN+rVV10": 2.54, "r²SCAN": 2.48, "PBEsol": 2.25, "LDA": 2.32, "HSE06": 4.14}, "last_filled_and_first_empty_levels'_shifts_from_the_polar_phase_eV": {"HSE06": [-0.12, 0.04]}}, "tetragonal (P4₂/nmc)": {"search": "PET-MAD relaxed 17 starts, of which 17 kept this phase, and r²SCAN+rVV10 refined 1.", "r²SCAN+rVV10": {"a_b_c_A": [5.289, 5.088, 5.099], "volume_per_cation_site_A3": 34.3, "by_element": {"Ce": {"coordination": 7.4, "bond_A": 2.292, "bader_charge_e": 2.42}, "Zr": {"coordination": 6.4, "bond_A": 2.15, "bader_charge_e": 2.69}, "O": {"coordination": 3.2, "bond_A": 2.158, "bader_charge_e": -1.34}}, "mean_stress_in_the_plane_GPa": 1.5, "rms_shift_from_the_pure_phase_A": 0.05, "share_of_Hf_and_Zr_with_eight_bonds_of_those_that_vacancies_allow": 1}, "r²SCAN": {"a_b_c_A": [5.305, 5.098, 5.112]}, "PBEsol": {"a_b_c_A": [5.274, 5.077, 5.084]}, "LDA": {"a_b_c_A": [5.229, 5.043, 5.041]}, "gap_eV": {"r²SCAN+rVV10": 2.74, "r²SCAN": 2.68, "PBEsol": 2.45, "LDA": 2.52, "HSE06": 4.27}, "last_filled_and_first_empty_levels'_shifts_from_the_polar_phase_eV": {"HSE06": [-0.21, 0.08]}}, "best-oriented polar": {"search": "PET-MAD relaxed 18 starts, of which 18 kept this phase, and r²SCAN+rVV10 refined 2.", "r²SCAN+rVV10": {"a_b_c_A": [5.289, 5.088, 5.111], "angles_deg": [89.7, 90.0, 90.0], "volume_per_cation_site_A3": 34.38, "by_element": {"Ce": {"coordination": 6.7, "bond_A": 2.266, "bader_charge_e": 2.41}, "Zr": {"coordination": 6.7, "bond_A": 2.149, "bader_charge_e": 2.69}, "O": {"coordination": 3.4, "bond_A": 2.153, "bader_charge_e": -1.34}}, "mean_stress_in_the_plane_GPa": 0.0}, "r²SCAN": {"a_b_c_A": [5.305, 5.098, 5.125], "angles_deg": [89.7, 90.0, 90.0]}, "PBEsol": {"a_b_c_A": [5.274, 5.077, 5.098], "angles_deg": [89.7, 90.0, 90.0]}, "LDA": {"a_b_c_A": [5.229, 5.043, 5.059], "angles_deg": [89.7, 90.0, 90.0]}, "gap_eV": {"r²SCAN+rVV10": 2.37, "r²SCAN": 2.33, "PBEsol": 2.09, "LDA": 2.15, "HSE06": 3.97}, "last_filled_and_first_empty_levels'_shifts_from_the_polar_phase_eV": {"HSE06": [0.0, 0.0]}}, "non-polar orthorhombic (Pbcn)": {"not_found": "It wasn't found without stress, so it wasn't tried as a film."}}, "r²SCAN+rVV10_structure_of_the_polar_phase": {"cell_A": [[10.577, 0.0, 0.0], [0.0, 10.175, 0.0], [-0.003, 0.053, 10.221]], "fractional_positions": {"Ce": "0.0101 0.0012 0.0057; 0.2406 0.5027 0.2547", "Zr": "0.0148 0.0093 0.4997; 0.9828 0.2436 0.2525; 0.9836 0.2427 0.7511; 0.0144 0.5097 0.9978; 0.0129 0.5091 0.5035; 0.9838 0.7388 0.2511; 0.9850 0.7395 0.7461; 0.2384 0.0092 0.2533; 0.2342 0.0095 0.7481; 0.2655 0.2386 0.9951; 0.2657 0.2397 0.5022; 0.2346 0.5080 0.7507; 0.2674 0.7402 0.9998; 0.2662 0.7461 0.5034; 0.5160 0.0075 0.9980; 0.5165 0.0101 0.4998; 0.4861 0.2398 0.2468; 0.4851 0.2420 0.7500; 0.5151 0.5079 0.9985; 0.5153 0.5106 0.4996; 0.4870 0.7458 0.2499; 0.4849 0.7423 0.7499; 0.7350 0.0100 0.2494; 0.7344 0.0085 0.7488; 0.7631 0.2453 0.9999; 0.7652 0.2428 0.5000; 0.7337 0.5093 0.2501; 0.7335 0.5083 0.7477; 0.7641 0.7381 0.9973; 0.7650 0.7437 0.4996", "O": "0.1373 0.1450 0.1287; 0.1158 0.1462 0.3766; 0.1333 0.1443 0.6249; 0.1202 0.1482 0.8714; 0.0619 0.4078 0.1767; 0.1760 0.4070 0.4441; 0.0634 0.4128 0.6859; 0.1843 0.4110 0.9331; 0.1283 0.6514 0.1218; 0.1138 0.6470 0.3804; 0.1351 0.6438 0.6259; 0.1157 0.6423 0.8732; 0.0726 0.9092 0.1979; 0.1868 0.9152 0.4380; 0.0662 0.9098 0.6809; 0.1878 0.9054 0.9250; 0.3863 0.1019 0.1241; 0.3680 0.1107 0.3755; 0.3850 0.1079 0.6244; 0.3667 0.1044 0.8734; 0.3211 0.3311 0.1706; 0.4248 0.3509 0.4191; 0.3162 0.3400 0.6800; 0.4330 0.3410 0.9263; 0.3915 0.6134 0.1224; 0.3713 0.6172 0.3811; 0.3847 0.6072 0.6273; 0.3655 0.6061 0.8755; 0.3183 0.8418 0.1796; 0.4332 0.8477 0.4274; 0.3185 0.8419 0.6800; 0.4357 0.8399 0.9287; 0.6334 0.1444 0.1249; 0.6160 0.1454 0.3756; 0.6351 0.1445 0.6255; 0.6136 0.1433 0.8753; 0.5657 0.4101 0.1771; 0.6801 0.4096 0.4292; 0.5659 0.4089 0.6768; 0.6812 0.4097 0.9265; 0.6363 0.6444 0.1259; 0.6163 0.6456 0.3757; 0.6341 0.6445 0.6252; 0.6153 0.6432 0.8748; 0.5712 0.9098 0.1778; 0.6831 0.9101 0.4267; 0.5672 0.9097 0.6778; 0.6851 0.9089 0.9277; 0.8783 0.1153 0.1310; 0.8652 0.1073 0.3773; 0.8850 0.1078 0.6255; 0.8587 0.1134 0.8724; 0.8142 0.3443 0.1797; 0.9303 0.3434 0.4286; 0.8166 0.3429 0.6770; 0.9326 0.3404 0.9308; 0.8824 0.6069 0.1245; 0.8645 0.6083 0.3749; 0.8826 0.6077 0.6244; 0.8643 0.6014 0.8734; 0.8252 0.8493 0.1694; 0.9325 0.8416 0.4301; 0.8167 0.8420 0.6770; 0.9304 0.8289 0.9215"}}, "run_times": ["one phase's search with PET-MAD, and its r²SCAN+rVV10 relaxations in our DFT code, 10 runs (96 atoms): 181 to 484 s each on 4 vCPUs (AMD EPYC).", "tighter r²SCAN+rVV10 relaxations of the phases in our DFT code, 6 runs (96 atoms): 46 to 132 s each on 8 vCPUs (AMD EPYC, Intel Xeon).", "one phase's r²SCAN+rVV10 relaxations in our DFT code as a clamped film, with starts and steps from PET-MAD, 5 runs (96 atoms): 132 to 350 s each on 8 vCPUs (AMD EPYC, Intel Xeon).", "r²SCAN+rVV10 single points in our DFT code, with a search for lower electronic states and Bader charges (96 atoms): 1,504 s on 8 vCPUs (AMD EPYC).", "the phases, bands and saddle relaxed again in r²SCAN, in our DFT code, with steps from PET-MAD (96 atoms): 1,581 s on 8 vCPUs (Intel Xeon).", "tighter r²SCAN relaxations of the phases in our DFT code (96 atoms): 480 s on 8 vCPUs (Intel Xeon).", "r²SCAN single points in our DFT code, with a search for lower electronic states (96 atoms): 930 s on 8 vCPUs (AMD EPYC).", "the phases, bands and saddle relaxed again in PBEsol, in our DFT code, with steps from PET-MAD (96 atoms): 3,905 s on 8 vCPUs (Intel Xeon).", "tighter PBEsol relaxations of the phases in our DFT code (96 atoms): 613 s on 8 vCPUs (Intel Xeon).", "PBEsol single points in our DFT code, with a search for lower electronic states (96 atoms): 667 s on 8 vCPUs (Intel Xeon).", "the phases, bands and saddle relaxed again in LDA, in our DFT code, with steps from PET-MAD (96 atoms): 1,649 s on 8 vCPUs (Intel Xeon).", "tighter LDA relaxations of the phases in our DFT code (96 atoms): 334 s on 8 vCPUs (Intel Xeon).", "LDA single points in our DFT code, with a search for lower electronic states (96 atoms): 599 s on 8 vCPUs (Intel Xeon).", "HSE06 single points in our DFT code, with a search for lower electronic states (96 atoms): 3,666 s on 16 vCPUs (Intel Xeon)."]}